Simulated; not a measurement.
{"formula": "Mn3RuRh12", "space_group": "P4/mmm", "property": "relaxed structure and formation energy", "method": {"name": "r²SCAN", "program": "dft", "known_error": "On magnetic metals in our tests, it missed measured formation enthalpies by 0.08 eV per atom and volumes by 2% on average. Its competing phases and elements may have used any of our builds. Put on one zero, their energies agreed within 0.13 meV per atom in nine of ten, but about one magnetic run in fifty ended in another state."}, "notes": ["A learned potential took the relaxation's first steps, and DFT finished it. No distortion of lower symmetry was looked for, except any that an order of spins or orbitals brings, so the crystal may be unstable against one.", "The hull is built from a list of measured and predicted phases of these elements, in the same method. Most of those were relaxed by a learned potential and then loosely by DFT, which in a few left the potential's cell as it was.", "In our tests the cohesive energies of 22 transition metals missed by 0.4 eV per atom on average, and a compound carries its elements' errors in proportion.", "The states at the Fermi level are averaged over about 0.1 eV.", "A label such as Mn1 counts that element's sites, in the structure's order.", "The formation energy is relative to antiferromagnetic δ-Mn (lower in r²SCAN than its usual form), hcp Ru and fcc Rh.", "Our list of phases has no other structure of this formula, so none was compared.", "r²SCAN can give a metal moments that are too large, or that the real one lacks, and can choose the wrong order."], "structure": {"cell": {"a": 3.79, "c": 15.272}, "sites": [["Mn", "1a", 0, 0, 0], ["Mn", "2g", 0, 0, 0.2494], ["Ru", "1b", 0, 0, 0.5], ["Rh", "1c", 0.5, 0.5, 0], ["Rh", "1d", 0.5, 0.5, 0.5], ["Rh", "2h", 0.5, 0.5, 0.2504], ["Rh", "4i", 0, 0.5, 0.1248], ["Rh", "4i", 0, 0.5, 0.3773]], "relaxed_in": "r²SCAN", "before_relaxation": {"source": "a calculated one from the Alexandria database", "space_group": "P4/mmm", "cell": {"a": 3.82, "c": 15.307}, "sites": [["Mn", "1a", 0, 0, 0], ["Mn", "2g", 0, 0, 0.2482], ["Ru", "1b", 0, 0, 0.5], ["Rh", "1c", 0.5, 0.5, 0], ["Rh", "1d", 0.5, 0.5, 0.5], ["Rh", "2h", 0.5, 0.5, 0.2501], ["Rh", "4i", 0, 0.5, 0.1246], ["Rh", "4i", 0, 0.5, 0.3757]]}}, "values": {"formation_energy_eV_per_atom": -0.164, "energy_above_hull_meV_per_atom": 12, "cohesive_energy_eV_per_atom": 5.24, "band_gap_eV": 0.0, "states_at_fermi_level_per_eV_per_atom": 1.0, "unenhanced_sommerfeld_coefficient_mJ_per_K2_per_mol_of_atoms": 2.35, "density_g_per_cm3": 11.36, "volume_Å3_per_atom": 13.71, "magnetic_order": "antiferromagnetic", "kind_of_order_is_decided_in_this_method": true, "net_moment_μB_per_formula_unit": 0.0, "dimensions_of_bonding": 3, "is_polar": false, "nearest_neighbours_Å": {"Rh–Rh": 2.67, "Ru–Rh": 2.67, "Mn–Rh": 2.68}, "neighbours": {"Mn1 and Mn2": "12 Rh at 2.68 to 2.72 Å [cuboctahedron]", "Ru": "12 Rh (8 at 2.67 and 4 at 2.68 Å) [cuboctahedron]", "Rh1, Rh3 and Rh4": "4 Mn at 2.68 to 2.69 Å and 8 Rh at 2.68 to 2.71 Å [cuboctahedron]", "Rh2": "8 Rh at 2.67 Å and 4 Ru at 2.68 Å [cuboctahedron]", "Rh5": "2 Ru at 2.67 Å, 8 Rh (2 at 2.67, 4 at 2.68 and 2 at 2.71 Å) and 2 Mn at 2.72 Å [cuboctahedron]"}, "shortest_distances_of_other_pairs_Å": {"Mn–Mn": 3.79, "Ru–Ru": 3.79, "Mn–Ru": 3.83}, "lowest_mixture_of_other_formulas": [{"formula": "MnRh7", "space_group": "Fm-3m", "share_of_atoms": 0.75, "formation_energy_eV_per_atom": -0.129, "structure_is_by_analogy": true}, {"formula": "MnRh", "space_group": "Pm-3m", "share_of_atoms": 0.188, "formation_energy_eV_per_atom": -0.42, "structure_is_from": "the Materials Project"}, {"formula": "Ru", "share_of_atoms": 0.062}], "energy_above_that_mixture_meV_per_atom": 12}, "run_times": {"relaxation_and_ground_state": ["The learned potential PET-OMat, first guess at the structure, which DFT may not use (16 atoms): 13 s on 4 vCPUs (AMD EPYC).", "r²SCAN single point, 3 runs (16 atoms, spin-polarised): from 17 s (36 k-points) to 33 s (200 k-points, light settings) on 4 vCPUs (Intel Xeon), summing to 78 s.", "r²SCAN single point, 17 runs (spin-polarised): from 10 s (16 atoms, 243 k-points, light settings) to 99 s (32 atoms, 648 k-points) on 16 vCPUs, summing to 8.3 min.", "r²SCAN relaxation, 3 runs (spin-polarised): from 25 s (16 atoms, 196 k-points, 5 steps) to 50 s (16 atoms, 1,296 k-points, 4 steps) on 16 vCPUs, summing to 1.8 min.", "r²SCAN single point with band energies (32 atoms, 648 k-points, bands at 77 k-points, spin-polarised): 95 s on 16 vCPUs (AMD EPYC).", "Together these used 3.2 vCPU-hours."]}}